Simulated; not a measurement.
{"formula": "BaSrRhP", "space_group": "Amm2", "property": "Bader charges", "method": {"name": "r²SCAN+rVV10, with Bader's analysis of the density", "program": "our DFT code", "known_error": "In our tests on over 100 crystals, our DFT code's and VASP's mean charges of an element differed by 0.01 e in the median, and by about 0.3 e at most, in perchlorates, where our DFT code's match a calculation with all the electrons."}, "notes": ["A Bader charge is not an oxidation state: in a salt it's usually smaller, and in an alloy it also counts how the atoms share the space.", "Our own script averages the atoms' charges, and gives any maximum of the density on a bond between two like atoms of a non-metal or metalloid to those atoms.", "Electrons between the atoms, as in an electride, count as an atom's unless the density has a maximum there."], "caution": "The crystal's structure or ground state is in some doubt; see the notes after the results.", "values": {"mean_charges_e": {"Ba": 1.09, "Sr": 1.32, "Rh": -1.05, "P": -1.37}, "mean_basin_volumes_Å3": {"Ba": 28.1, "Sr": 20.5, "Rh": 28.5, "P": 29.0}}, "structure": {"cell": {"a": 4.543, "b": 4.72, "c": 9.896}, "sites": [["Ba", "2a", 0, 0, 0], ["Sr", "2b", 0.5, 0, 0.2981], ["Rh", "2a", 0, 0, 0.6977], ["P", "2b", 0.5, 0, 0.614]], "relaxed_in": "r²SCAN+rVV10", "starting_structure": "a calculated one from the Alexandria database"}, "ground_state": {"method": "r²SCAN+rVV10", "program": "our DFT code", "energy_above_hull_meV_per_atom": 35, "magnetic_order": "none"}, "notes_on_the_results": {"notes": ["The remaining notes are on the crystal's structure and ground state.", "The ground state's bands, in r²SCAN+rVV10, touch or overlap only slightly, and that functional can close a real gap."]}, "run_times": {"this_property": ["Our DFT code, r²SCAN+rVV10 single point with Bader charges (4 atoms, 2,000 k-points): 24 s on 16 vCPUs (Intel Xeon)."]}}